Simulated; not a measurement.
{"formula": "ZrSnO3", "space_group": "R-3", "property": "core-level binding energy in X-ray photoemission", "of": {"line": "Zr 3d5/2"}, "method": {"name": "HSE06 without the valence electrons' spin–orbit coupling, with a core electron taken out of one atom in a supercell of 40 atoms, and the valence electrons relaxed (ΔSCF)", "program": "dft", "known_error": "In our tests without moments, this calculation in HSE06 put 15 measured lines of elements past Ti too low by 0.4 to 2.8 eV, so only differences between one element's crystals should be set against measurements."}, "notes": ["The hole leaves the supercell charged. The DFT code adds 0.51 eV for its periodic images, with the electrons' permittivity of 4.1 to 4.8 that it gives in r²SCAN.", "Counted from the valence band's top, an energy tells as much of that top as of the atom's charge, and a spectrum that is counted from the Fermi level would lie higher.", "The energies are the calculation's own, with no measured line to set their scale. In the supercell, the DFT code's search for a lower state of the electrons was off. Satellites, vibrations and surfaces are left out.", "The remaining notes are on the crystal's structure and ground state.", "The gap in r²SCAN+rVV10 is typically 20 to 30% too narrow, by our tests."], "structure": {"cell": {"a": 5.425, "c": 20.283}, "sites": [["Zr", "6c", 0, 0, 0.1677], ["Sn", "6c", 0, 0, 0.392], ["O", "18f", 0.0017, 0.3425, 0.5542]], "relaxed_in": "r²SCAN+rVV10", "starting_structure": "a calculated one from the Alexandria database"}, "values": {"binding_energy_from_the_valence_band_top_eV": 179.74, "counted_from": "the valence band's top"}, "ground_state": {"method": "r²SCAN+rVV10", "program": "dft", "energy_above_hull_meV_per_atom": 165, "magnetic_order": "none"}, "notes_on_the_results": {"notes": ["The same calculation in plain r²SCAN gives 181.17 eV. Part of that difference is the core's own, and alike in all of the element's crystals."]}, "run_times": {"this_property": ["HSE06 single point (10 atoms, 36 k-points): 10 s on 16 vCPUs (Intel Xeon).", "r²SCAN DFPT permittivity and Born charges with their ground state (10 atoms, 128 k-points, further k-points of its own for the field's response): 11 s on 16 vCPUs (Intel Xeon).", "pydefect, image-charge correction: 1 s on 4 vCPUs (Intel Xeon).", "HSE06 ΔSCF core-level binding energy from a ground state and a spin-polarised core-hole run (40 atoms, 9 k-points): 4.8 min on 16 vCPUs (AMD EPYC).", "r²SCAN+rVV10 single point (10 atoms, 36 k-points): 6 s on 4 vCPUs (Intel Xeon).", "r²SCAN single point (10 atoms, 36 k-points): 6 s on 4 vCPUs (Intel Xeon).", "r²SCAN ΔSCF core-level binding energy from a ground state and a spin-polarised core-hole run (40 atoms, 9 k-points): 48 s on 16 vCPUs (Intel Xeon).", "Together these used 96 vCPU-minutes."]}}